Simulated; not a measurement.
{"formula": "Rb2CuRhBr6", "space_group": "P-3m1", "property": "band gap", "method": {"name": "HSE06, without phonons or spin–orbit coupling, but for the values that name the coupling", "program": "dft", "known_error": "In our tests on 13 compounds of Ru, Rh or Os without moments, to which it gave under 2.3 eV, HSE06's gap was always wider than the measured one, by 0.35 eV on average."}, "notes": ["The remaining notes are on the crystal's structure and ground state.", "r²SCAN binds monovalent Cu in halides too weakly against divalent Cu and the metal, by 0.3 to 0.5 eV for each Cu atom in our tests against measurement. So it makes the real CuCl, CuBr and CuI unstable, and halides with less Cu too stable."], "values": {"band_gap_eV": 1.59, "gap_type": "indirect, but nearly direct", "valence_top_at": "M", "conduction_bottom_at": "L", "least_direct_gap_eV": 1.6, "least_direct_gap_at": "L", "band_gap_with_spin_orbit_eV": 1.58}, "structure": {"cell": {"a": 7.255, "c": 6.175}, "sites": [["Rb", "2d", "1/3", "2/3", 0.2602], ["Cu", "1a", 0, 0, 0], ["Rh", "1b", 0, 0, 0.5], ["Br", "6i", 0.1634, 0.8366, 0.7349]], "relaxed_in": "r²SCAN+rVV10", "starting_structure": "a calculated one, made by putting other elements into a structure from the Materials Project or the Crystallography Open Database and relaxing it with the learned potential PET-OMat"}, "ground_state": {"method": "r²SCAN+rVV10", "program": "dft", "energy_above_hull_meV_per_atom": 19, "band_gap_eV": 0.48, "magnetic_order": "none"}, "notes_on_the_results": {"notes": ["The gap with spin–orbit coupling is HSE06's, less the 0.01 eV that the coupling takes from the gap in r²SCAN on this structure."]}, "run_times": {"this_property": ["HSE06 single point with band energies (10 atoms, 80 k-points, bands at 5 k-points): 31 s on 16 vCPUs (Intel Xeon).", "r²SCAN single point, 2 runs (10 atoms): 5 s (48 k-points) and 12 s (150 k-points) on 4 vCPUs.", "r²SCAN single point with band energies (10 atoms, 5×5×5 k-mesh, bands at 75 k-points): 4 s on 16 vCPUs (AMD EPYC).", "r²SCAN single point with band energies, 2 runs (10 atoms, 5×5×5 k-mesh): 11 s (bands at 11 k-points) and 14 s (bands at 32 k-points) on 4 vCPUs (Intel Xeon).", "r²SCAN+SOC single point with band energies (10 atoms, 80 k-points, with a search for the band edges over many further k-points): 11 s on 16 vCPUs (Intel Xeon).", "Together these used 15 vCPU-minutes.", "Of these, the runs added for a study of the band edges with spin–orbit coupling (methods run: r²SCAN, r²SCAN+SOC) used 6.8 vCPU-minutes.", "A calculation may also rest on runs that weren't added for it."]}}